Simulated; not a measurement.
{"formula": "ScZnGaAl", "space_group": "Pmmm", "property": "plasma frequency and Fermi velocity", "method": {"name": "r²SCAN", "program": "The DFT code and BoltzTraP2 26.3.1", "known_error": "In our tests on 28 metals, its plasma frequencies missed the measured ones by 13% in the median and were mostly too high, most of all in the magnets Fe and FeSn, at 1.7 and 2.6 times the measured."}, "notes": ["BoltzTraP2 interpolated the bands from 486 irreducible k-points. The sums over the Fermi surface are at 300 K, without spin–orbit coupling. The plasma frequency is Drude's, unscreened. All electrons are taken to have one mean free path λ, which isn't calculated. Correlations that make electrons heavier are left out."], "structure": {"cell": {"a": 4.013, "b": 4.037, "c": 4.09}, "sites": [["Sc", "1a", 0, 0, 0], ["Zn", "1d", 0.5, 0, 0.5], ["Ga", "1f", 0.5, 0.5, 0], ["Al", "1g", 0, 0.5, 0.5]], "relaxed_in": "r²SCAN", "starting_structure": "a calculated one from the Alexandria database"}, "values": {"plasma_frequency_eV": 5.71, "rms_fermi_velocity_1e5_m_per_s": 8.64, "resistivity_times_mean_free_path_1e-16_ohm_m2": 13.7, "lowest_plasma_frequency_eV": 5.61, "highest_plasma_frequency_eV": 5.85, "resistivity_times_mean_free_path_along_best_axis_1e-16_ohm_m2": 12.9, "resistivity_times_mean_free_path_along_worst_axis_1e-16_ohm_m2": 14.4}, "ground_state": {"method": "r²SCAN", "program": "dft", "energy_above_hull_meV_per_atom": 7, "magnetic_order": "none"}, "notes_on_the_results": {"notes": ["The plasma frequency is 5.85 eV along b, 5.67 along a and 5.61 along c, with a root mean square of 5.71. On their own k-mesh, these sums have 0.28 states per eV and atom at the Fermi level.", "The resistivity times λ is 12.9 × 10⁻¹⁶ Ω m² along b, 14.0 along c and 14.4 along a, with a harmonic mean of 13.7."]}, "run_times": {"this_property": ["r²SCAN single point with band energies, 3 runs (4 atoms, 640 k-points): from 7 s (bands at 189 k-points) to 12 s (bands at 320 k-points) on 4 vCPUs (AMD EPYC), summing to 30 s.", "BoltzTraP2, band interpolation and Boltzmann transport, 2 runs (4 atoms, 3 bands): 7 s (189 irreducible k-points) and 8 s (486 irreducible k-points) on 4 vCPUs (AMD EPYC).", "Together these used 3.0 vCPU-minutes."]}}